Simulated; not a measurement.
{"formula": "Co2ScSnO6", "space_group": "R3", "property": "Mössbauer parameters", "of": {"nucleus": "119Sn"}, "method": {"name": "r²SCAN", "program": "dft", "known_error": "In our tests its isomer shifts missed 27 measured ones by 0.12 mm/s on average, and its splittings were typically a quarter off, and too large for tin(II)."}, "notes": ["The parameters are for atoms at rest. Velocities are for the γ ray of 23.87 keV. They are calculated without the U, on the structure and in the magnetic order that r²SCAN+U gave. The splitting has the sign of eQVzz, for the excited level's tabulated quadrupole moment Q of −132 mb (Stone, IAEA, INDC(NDS)-0833, 2021).", "The hyperfine field rests on the calculated magnetic order, leaves out its orbital and dipolar parts, and isn't given as a value. At Sb in Pd₂MnSb it was 15% too large (Phys. Rev. C 13, OSTI 7362589).", "The isomer shift is against CaSnO₃ or SnO₂, from the density at the nucleus by a straight line that is fitted to the measured shifts of 27 sites. How well it ranks similar crystals hasn't been tested.", "Spin–orbit coupling is left out, which can move the gradients at and beside Sn. In our tests it moved some heavy elements' by next to nothing, and Bi's in Bi₂Se₃ by over half.", "The gradients are those of the magnetic state, whose order, uneven filling of the orbitals or slight distortion can give a site a gradient or an asymmetry that the structure's symmetry forbids.", "The remaining notes are on the crystal's structure and ground state.", "In our tests on oxides, the gap in r²SCAN with a U missed measured ones by 0.5 eV on average, and was about as often too wide as too narrow.", "r²SCAN+U can choose the wrong magnetic order, or give one to a crystal that really has none."], "caution": "The crystal's structure or ground state is in some doubt; see the notes after the results.", "structure": {"cell": {"a": 5.152, "c": 13.982}, "sites": [["Co", "3a", 0, 0, 0], ["Co", "3a", 0, 0, 0.4823], ["Sc", "3a", 0, 0, 0.2022], ["Sn", "3a", 0, 0, 0.691], ["O", "9b", -0.0005, 0.2922, 0.0882], ["O", "9b", 0.0069, 0.6392, 0.262]], "relaxed_in": "r²SCAN+U (U = 2.3 eV on Co)", "starting_structure": "a calculated one from the Alexandria database"}, "values": {"sites": {"Sn": {"isomer_shift_mm_per_s": 0.27, "quadrupole_splitting_mm_per_s": -0.36, "Vzz_1e21_V_per_m2": 4.39, "asymmetry": 0, "Vzz_axis": "along c", "contact_hyperfine_field_T": null}}}, "ground_state": {"method": "r²SCAN+U", "program": "dft", "energy_above_hull_meV_per_atom": 65, "magnetic_order": "ferromagnetic"}, "notes_on_the_results": {"notes": ["At Sn the calculation gives a contact hyperfine field of +3.2 T, counted as positive along the crystal's net spin moment.", "By Löwdin's projections, Sn's valence shell holds 0.85 s and 1.50 p electrons, of which the p orbital along the axis of Vzz holds 0.49 electrons, and the two across it 0.50 each on average. These counts move charge from anions to cations, so they compare only between sites with like neighbours, and to about 0.03 electron. In our tests an imbalance of under 0.2 electron followed the gradient poorly. In a few test crystals an s electron was worth about +3.6 mm/s of shift, and a p electron −0.4.", "The remaining notes are on the crystal's structure and ground state.", "The electrons with a U may settle in several states, and this is the lowest that a search found in this cell."]}, "run_times": {"this_property": ["r²SCAN single point, 3 runs (10 atoms, spin-polarised): from 25 s (98 k-points) to 67 s (7×7×7 k-mesh) on 4 vCPUs (AMD EPYC), summing to 2.5 min.", "r²SCAN single point with electric field gradients (10 atoms, 7×7×7 k-mesh, spin-polarised): 61 s on 4 vCPUs (AMD EPYC).", "Together these used 14 vCPU-minutes."]}}